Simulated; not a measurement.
{"formula": "W", "space_group": "Im-3m", "property": "relaxed structure and ground state", "method": {"name": "r²SCANh", "program": "dft", "in_general": "The crystal is relaxed with density functional theory in a plane-wave PAW code, using r²SCANh, a hybrid of r²SCAN with a tenth of exact exchange, with spin. DFT starts from a learned potential's guess (PET-MAD or PET-OMat) where that lies near the starting structure, and from the starting structure too where the guess goes far. A few collinear magnetic orders are tried wherever a moment survives, and the relaxation keeps the starting symmetry unless such an order lowers it. All this is at 0 K, for perfectly ordered crystals, without zero-point energy, spin–orbit coupling, a Hubbard U or long-range dispersion forces. Here r²SCAN relaxes each crystal first and searches its magnetic orders. r²SCANh then relaxes it again on a coarser k-mesh, and its energy is corrected to the usual mesh by the change that r²SCAN shows between the two. That leaves an error of about 2 meV per atom in an insulator, and up to 20 in a metal. Where both functionals give a crystal no moments and a gap of over 0.15 eV, and r²SCAN shows that the coarser mesh displaces its structure, that is corrected in the same way."}, "notes": ["r²SCANh began from r²SCAN's result, and ran on a coarser k-mesh. Its energy is corrected to the usual mesh by the change that r²SCAN shows between the two, which in a metal leaves it uncertain by 5 to 20 meV per atom."], "structure": {"cell": {"a": 3.165}, "sites": [["W", "2a", 0, 0, 0]], "relaxed_in": "r²SCANh", "starting_structure": "a measured one from the Crystallography Open Database", "before_relaxation": {"space_group": "Im-3m", "cell": {"a": 3.165}, "sites": [["W", "2a", 0, 0, 0]]}}, "values": {"volume_Å3_per_atom": 15.85, "density_g_per_cm3": 19.26, "formation_energy_eV_per_atom": 0.0, "band_gap_eV": 0.0, "magnetic_order": "none"}, "measured": ["Measured at 298 K: a = 3.165 Å (Dubrovinsky and Saxena, Physics and Chemistry of Minerals, 1997; COD 9006486). The relaxed volume is the same."], "notes_on_the_results": {"notes": ["Relaxed W: space group Im-3m, 1 atom in the primitive cell, 15.85 Å³ per atom, 19.26 g/cm³", "Neighbours: W has 14 W (8 at 2.74 and 6 at 3.16 Å).", "Formation energy: 0.000 eV per atom, from bcc W (space group Im-3m).", "Magnetism: no moments. No lower state with moments came from a search in r²SCAN, or from a start with high spins in r²SCANh.", "r²SCAN had relaxed the crystal to 15.91 Å³ per atom.", "Band gap (r²SCANh): none, so it is a metal."]}, "run_times": {"this_calculation": ["r²SCAN single point, 5 runs (1 atom): from 1 s (9×9×9 k-mesh, spin-polarised) to 4 s (15×15×15 k-mesh, spin-polarised, light settings) on 4 vCPUs, summing to 11 s.", "r²SCAN relaxation, 2 runs (1 atom, 4 steps): 4 s (18×18×18 k-mesh) and 20 s (24×24×24 k-mesh) on 4 vCPUs.", "r²SCANh single point, 3 runs (1 atom, 14×14×14 k-mesh): from 22 s to 31 s (spin-polarised) on 16 vCPUs (AMD EPYC), summing to 78 s.", "r²SCANh relaxation (1 atom, 14×14×14 k-mesh, 4 steps): 97 s on 16 vCPUs (Intel Xeon).", "Together these used 49 vCPU-minutes."]}}